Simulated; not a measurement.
{"series": "Selective deposition: a layer of each inhibitor on Si₀.₅Ge₀.₅(100)-(2×1), with one H on each dimer atom", "what_changes": "the inhibitor", "about": "These values are gathered from the members' own records, and the series may have further members that aren't given here. A pair of members is compared in the methods that have both. The methods disagree on it if two put it in opposite orders, each by more than any stated margin, and it's otherwise too close to tell if one is within that margin. Signs are counted likewise. A percentage is null where the mean size is within the margin. Agreement between methods doesn't show that they're right.", "quantities": [{"quantity": "the energy of adding the first molecule, in eV", "methods_and_checks": ["Plane-wave PAW DFT on slabs in the DFT code, with no zero-point terms. Learned potentials proposed the packings, r²SCAN+rVV10 relaxed them, and any other method is a single point on those. Each energy is that of its own equation, and the full layer is by our own criterion. A lower packing may exist. This method's transition states missed our check against measurements: r²SCAN+rVV10 put 18 of 19, mostly of small molecules on silicon and metals, lower against the gas than experiments do, and was off by 0.38 eV on average (76% of their mean size, or 3.7 decades in a rate at 250 °C), and rev-vdW-DF2 by 0.30 eV (59%). A second check judged r²SCAN+rVV10's mean errors by pass marks that we fixed beforehand. Its measurements are mostly of small molecules, and its desorptions mostly of weakly bound ones, near 200 K. The 55 free-energy barriers to desorption from metals were 22% off, mostly too high, which passes, but is no better than guessing one value for all (rev-vdW-DF2 was 30% off, mostly too low, and misses). Without Au and Ag r²SCAN+rVV10's error is 32%, which would miss. The 31 on bare oxides and graphite were 18% off, which passes (rev-vdW-DF2 was 29% off, and misses). The 20 prefactors of desorption were 1.5 decades off, mostly too high, which only just passes, but is no better than guessing one value for all. The 16 free-energy barriers to a first reaction on metals were 26% off, mostly too low, which misses (rev-vdW-DF2 was 26% off, mostly too low, and misses). The 14 free-energy barriers to a layer's decomposition on metals were 51% off, mostly too high, which misses, and is no better than guessing one value for all (rev-vdW-DF2 was 50% off, and misses). The worst was four times too high, in a perfect layer that left its fragments no free site, and 3 more layers gave no value. The 10 chances that a precursor reacts at a collision were 4.2 decades off, too high in 8, which misses, and is no better than guessing one value for all (rev-vdW-DF2 was 4.0 decades off, too high in 8, and misses). About half of those references are our estimates from the dose that saturates a face, whereas the calculation is for its best site. The 12 chances that H₂ or CH₄ reacts at a collision with a metal were 1.6 decades off, too high in 12, which passes (rev-vdW-DF2 was 1.0 decades off, too high in 10, and passes). The 43 full layers' densities were 27% off, which misses. On metals the outcome was right for 42 of 43 molecules that react on heating, and 18 of 27 that leave whole, which misses. Another 5 of its slowest cases hadn't ended. No rate was checked for a precursor of Mo, Ru or Hf, on a native oxide, or for any precursor on a layer. These are calculated steps on ideal slabs, and no forecast of whether or where a film grows, even where the methods agree. A rule that we built on such steps called 22 of 50 published cases of selective deposition rightly (44%), where always saying “no selectivity” gets 25. Our H-terminated SiGe(100) is taken to keep all its H, but a dimer's loss of H₂ costs only 1.7 eV on average in r²SCAN+rVV10. So a hot face has some bare dimers, whose reactions are left out, and can outweigh those that are given."], "members": [{"member": "SiMe₃(NMe₂) [(dimethylamino)trimethylsilane]", "note": "SiMe₃(NMe₂) + H* → SiC₃H₉* + C₂H₇N, up to 2.4 per nm². Its own record lists a doubt.", "r²SCAN+rVV10": -0.08, "rev-vdW-DF2": -0.14, "optB88-vdW": -0.2, "HSE06-D3(BJ)": -0.33, "ωB97M-V": -0.09}, {"member": "aniline", "note": "aniline → C₆H₆N* + H*, up to 3.3 per nm². Each opens a bond of the face's. Its own record lists a doubt.", "r²SCAN+rVV10": -0.52, "rev-vdW-DF2": -0.47, "optB88-vdW": -0.66, "HSE06-D3(BJ)": -0.58, "ωB97M-V": -0.68}], "agreement": {"margin": 0.03, "all methods": {"on_each_member's_sign": {"agree": 2, "disagree": 0}, "on_each_pair's_order": {"agree": 1, "disagree": 0}}, "rev-vdW-DF2 against r²SCAN+rVV10": {"on_each_member's_sign": {"agree": 2, "disagree": 0}, "on_each_pair's_order": {"agree": 1, "disagree": 0}, "mean_difference": -0.005, "mean_absolute_difference_as_percent_of_the_mean_size": 18.3, "mean_absolute_difference_in_changes_between_members_as_percent_of_their_mean_size": 25.0}, "optB88-vdW against r²SCAN+rVV10": {"on_each_member's_sign": {"agree": 2, "disagree": 0}, "on_each_pair's_order": {"agree": 1, "disagree": 0}, "mean_difference": -0.13, "mean_absolute_difference_as_percent_of_the_mean_size": 43.3, "mean_absolute_difference_in_changes_between_members_as_percent_of_their_mean_size": 4.5}, "HSE06-D3(BJ) against r²SCAN+rVV10": {"on_each_member's_sign": {"agree": 2, "disagree": 0}, "on_each_pair's_order": {"agree": 1, "disagree": 0}, "mean_difference": -0.155, "mean_absolute_difference_as_percent_of_the_mean_size": 51.7, "mean_absolute_difference_in_changes_between_members_as_percent_of_their_mean_size": 43.2}, "ωB97M-V against r²SCAN+rVV10": {"on_each_member's_sign": {"agree": 2, "disagree": 0}, "on_each_pair's_order": {"agree": 1, "disagree": 0}, "mean_difference": -0.085, "mean_absolute_difference_as_percent_of_the_mean_size": 28.3, "mean_absolute_difference_in_changes_between_members_as_percent_of_their_mean_size": 34.1}}}, {"quantity": "the mean energy of adding a molecule, up to the full layer, in eV", "methods_and_checks": ["Plane-wave PAW DFT on slabs in the DFT code, with no zero-point terms. Learned potentials proposed the packings, r²SCAN+rVV10 relaxed them, and any other method is a single point on those. Each energy is that of its own equation, and the full layer is by our own criterion. A lower packing may exist. This method's transition states missed our check against measurements: r²SCAN+rVV10 put 18 of 19, mostly of small molecules on silicon and metals, lower against the gas than experiments do, and was off by 0.38 eV on average (76% of their mean size, or 3.7 decades in a rate at 250 °C), and rev-vdW-DF2 by 0.30 eV (59%). A second check judged r²SCAN+rVV10's mean errors by pass marks that we fixed beforehand. Its measurements are mostly of small molecules, and its desorptions mostly of weakly bound ones, near 200 K. The 55 free-energy barriers to desorption from metals were 22% off, mostly too high, which passes, but is no better than guessing one value for all (rev-vdW-DF2 was 30% off, mostly too low, and misses). Without Au and Ag r²SCAN+rVV10's error is 32%, which would miss. The 31 on bare oxides and graphite were 18% off, which passes (rev-vdW-DF2 was 29% off, and misses). The 20 prefactors of desorption were 1.5 decades off, mostly too high, which only just passes, but is no better than guessing one value for all. The 16 free-energy barriers to a first reaction on metals were 26% off, mostly too low, which misses (rev-vdW-DF2 was 26% off, mostly too low, and misses). The 14 free-energy barriers to a layer's decomposition on metals were 51% off, mostly too high, which misses, and is no better than guessing one value for all (rev-vdW-DF2 was 50% off, and misses). The worst was four times too high, in a perfect layer that left its fragments no free site, and 3 more layers gave no value. The 10 chances that a precursor reacts at a collision were 4.2 decades off, too high in 8, which misses, and is no better than guessing one value for all (rev-vdW-DF2 was 4.0 decades off, too high in 8, and misses). About half of those references are our estimates from the dose that saturates a face, whereas the calculation is for its best site. The 12 chances that H₂ or CH₄ reacts at a collision with a metal were 1.6 decades off, too high in 12, which passes (rev-vdW-DF2 was 1.0 decades off, too high in 10, and passes). The 43 full layers' densities were 27% off, which misses. On metals the outcome was right for 42 of 43 molecules that react on heating, and 18 of 27 that leave whole, which misses. Another 5 of its slowest cases hadn't ended. No rate was checked for a precursor of Mo, Ru or Hf, on a native oxide, or for any precursor on a layer. These are calculated steps on ideal slabs, and no forecast of whether or where a film grows, even where the methods agree. A rule that we built on such steps called 22 of 50 published cases of selective deposition rightly (44%), where always saying “no selectivity” gets 25. Our H-terminated SiGe(100) is taken to keep all its H, but a dimer's loss of H₂ costs only 1.7 eV on average in r²SCAN+rVV10. So a hot face has some bare dimers, whose reactions are left out, and can outweigh those that are given."], "members": [{"member": "SiMe₃(NMe₂) [(dimethylamino)trimethylsilane]", "note": "SiMe₃(NMe₂) + H* → SiC₃H₉* + C₂H₇N, up to 2.4 per nm². Its own record lists a doubt.", "r²SCAN+rVV10": 0.03, "rev-vdW-DF2": 0.01, "optB88-vdW": -0.07, "HSE06-D3(BJ)": -0.2, "ωB97M-V": -0.01}, {"member": "aniline", "note": "aniline → C₆H₆N* + H*, up to 3.3 per nm². Each opens a bond of the face's. Its own record lists a doubt.", "r²SCAN+rVV10": -0.52, "rev-vdW-DF2": -0.42, "optB88-vdW": -0.64, "HSE06-D3(BJ)": -0.61, "ωB97M-V": -0.73}], "agreement": {"margin": 0.03, "all methods": {"on_each_member's_sign": {"agree": 1, "disagree": 0, "too_close_to_tell": 1}, "on_each_pair's_order": {"agree": 1, "disagree": 0}}, "rev-vdW-DF2 against r²SCAN+rVV10": {"on_each_member's_sign": {"agree": 1, "disagree": 0, "too_close_to_tell": 1}, "on_each_pair's_order": {"agree": 1, "disagree": 0}, "mean_difference": 0.04, "mean_absolute_difference_as_percent_of_the_mean_size": 21.8, "mean_absolute_difference_in_changes_between_members_as_percent_of_their_mean_size": 21.8}, "optB88-vdW against r²SCAN+rVV10": {"on_each_member's_sign": {"agree": 1, "disagree": 0, "too_close_to_tell": 1}, "on_each_pair's_order": {"agree": 1, "disagree": 0}, "mean_difference": -0.11, "mean_absolute_difference_as_percent_of_the_mean_size": 40.0, "mean_absolute_difference_in_changes_between_members_as_percent_of_their_mean_size": 3.6}, "HSE06-D3(BJ) against r²SCAN+rVV10": {"on_each_member's_sign": {"agree": 1, "disagree": 0, "too_close_to_tell": 1}, "on_each_pair's_order": {"agree": 1, "disagree": 0}, "mean_difference": -0.16, "mean_absolute_difference_as_percent_of_the_mean_size": 58.2, "mean_absolute_difference_in_changes_between_members_as_percent_of_their_mean_size": 25.5}, "ωB97M-V against r²SCAN+rVV10": {"on_each_member's_sign": {"agree": 1, "disagree": 0, "too_close_to_tell": 1}, "on_each_pair's_order": {"agree": 1, "disagree": 0}, "mean_difference": -0.125, "mean_absolute_difference_as_percent_of_the_mean_size": 45.5, "mean_absolute_difference_in_changes_between_members_as_percent_of_their_mean_size": 30.9}}}]}